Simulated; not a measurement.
{"series": "Permittivity and gap: Ruddlesden–Popper Sr₃Ti₂O₇ with 1 La for Sr in 2 formula units, made neutral, in the lowest arrangement found, stress-free", "what_changes": "what makes it neutral", "about": "These values are gathered from the members' own records, and the series may have further members that aren't given here. A pair of members is compared in the methods that have both. The methods disagree on it if two put it in opposite orders, each by more than any stated margin, and it's otherwise too close to tell if one is within that margin. Signs are counted likewise. A percentage is null where the mean size is within the margin. Agreement between methods doesn't show that they're right.", "quantities": [{"quantity": "1000 over the mean static permittivity", "methods_and_checks": ["DFT in VASP at 0 K, in small ordered cells, from structures that the learned potential PET-MAD proposed. Each functional has its own relaxations. A ferroelectric cell's permittivity is that of one frozen domain. So a dopant or strain that makes it more polar can lower it here, and yet raise it at room temperature, by bringing the Curie point nearer. No such permittivity has a check against measurements. Of the checks against measurements that bear on such cells, r²SCAN+rVV10 passed 2 and missed 3, as the members' records say. It missed the check of changes with doping and alloying. A doped cell is one arrangement in one shape of cell, either of which can decide the sign of a change."], "members": [{"member": "1 Al for Ti", "note": "As the cell repeats, its added La and Al atoms form endless rows of sites under 4 Å apart. By formal charges, its ions' shifts give a polarisation in µC/cm² of 0.3 in r²SCAN+rVV10, 1.1 in PBEsol and 0.1 in the LDA. Its own record lists a doubt.", "r²SCAN+rVV10": 20.7, "PBEsol": 16.6, "LDA": 12.6}, {"member": "1 Na for Sr", "note": "By formal charges, its ions' shifts give a polarisation in µC/cm² of 6.7 in r²SCAN+rVV10, 7.2 in PBEsol and 6.9 in the LDA. Its own record lists a doubt.", "r²SCAN+rVV10": 11.8, "PBEsol": 11.1, "LDA": 14.4}, {"member": "1 Sc for Ti", "note": "By formal charges, its ions' shifts give a polarisation in µC/cm² of 11 in r²SCAN+rVV10, 12.2 in PBEsol and 11.3 in the LDA. Its own record lists a doubt.", "r²SCAN+rVV10": 17.2, "PBEsol": 16.7, "LDA": 19.8}], "agreement": {"margin": 0.4, "all methods": {"on_each_member's_sign": {"agree": 3, "disagree": 0}, "on_each_pair's_order": {"agree": 1, "disagree": 2}}, "PBEsol against r²SCAN+rVV10": {"on_each_member's_sign": {"agree": 3, "disagree": 0}, "on_each_pair's_order": {"agree": 2, "disagree": 0, "too_close_to_tell": 1}, "mean_difference": -1.77, "mean_absolute_difference_as_percent_of_the_mean_size": 10.7, "mean_absolute_difference_in_changes_between_members_as_percent_of_their_mean_size": 40.4}, "LDA against r²SCAN+rVV10": {"on_each_member's_sign": {"agree": 3, "disagree": 0}, "on_each_pair's_order": {"agree": 1, "disagree": 2}, "mean_difference": -0.967, "mean_absolute_difference_as_percent_of_the_mean_size": 26.8, "mean_absolute_difference_in_changes_between_members_as_percent_of_their_mean_size": 120.2}}}, {"quantity": "the permittivity between fields of ±1 MV/cm along the most polarisable axis", "methods_and_checks": ["DFT in VASP at 0 K, in small ordered cells, from structures that the learned potential PET-MAD proposed. Each functional has its own relaxations. Of the checks against measurements that bear on such cells, r²SCAN+rVV10 passed none and missed 1, as the members' records say. A doped cell is one arrangement in one shape of cell, either of which can decide the sign of a change."], "members": [{"member": "1 Al for Ti", "note": "As the cell repeats, its added La and Al atoms form endless rows of sites under 4 Å apart. The field switches it in PBEsol. Its own record lists a doubt.", "r²SCAN+rVV10": 56.0, "PBEsol": 79.1, "LDA": 63.5}, {"member": "1 Na for Sr", "note": "Its own record lists a doubt.", "r²SCAN+rVV10": 124.0, "PBEsol": 125.0, "LDA": 96.4}, {"member": "1 Sc for Ti", "note": "The field switches it in r²SCAN+rVV10. Its own record lists a doubt.", "r²SCAN+rVV10": 101.0, "PBEsol": 82.6, "LDA": 68.6}], "agreement": {"margin": 2.9, "all methods": {"on_each_member's_sign": {"agree": 3, "disagree": 0}, "on_each_pair's_order": {"agree": 3, "disagree": 0}}, "PBEsol against r²SCAN+rVV10": {"on_each_member's_sign": {"agree": 3, "disagree": 0}, "on_each_pair's_order": {"agree": 3, "disagree": 0}, "mean_difference": 1.9, "mean_absolute_difference_as_percent_of_the_mean_size": 15.1, "mean_absolute_difference_in_changes_between_members_as_percent_of_their_mean_size": 61.0}, "LDA against r²SCAN+rVV10": {"on_each_member's_sign": {"agree": 3, "disagree": 0}, "on_each_pair's_order": {"agree": 3, "disagree": 0}, "mean_difference": -17.5, "mean_absolute_difference_as_percent_of_the_mean_size": 24.0, "mean_absolute_difference_in_changes_between_members_as_percent_of_their_mean_size": 58.7}}}, {"quantity": "the gap, in eV", "methods_and_checks": ["DFT in VASP at 0 K, in small ordered cells, from structures that the learned potential PET-MAD proposed. Each functional has its own relaxations, but for the hybrids and any G₀W₀, which are on the r²SCAN+rVV10 structures. Of the checks against measurements that bear on such cells, HSE06 passed 1 and missed none, as the members' records say. A doped cell is one arrangement in one shape of cell, either of which can decide the sign of a change."], "members": [{"member": "1 Al for Ti", "note": "As the cell repeats, its added La and Al atoms form endless rows of sites under 4 Å apart. Its own record lists a doubt.", "r²SCAN+rVV10": 2.39, "PBEsol": 1.99, "LDA": 1.97, "HSE06": 3.53, "dielectric-dependent hybrid": 3.75}, {"member": "1 Na for Sr", "note": "Its own record lists a doubt.", "r²SCAN+rVV10": 2.51, "PBEsol": 2.13, "LDA": 2.11, "HSE06": 3.66, "dielectric-dependent hybrid": 3.82}, {"member": "1 Sc for Ti", "note": "Its own record lists a doubt.", "r²SCAN+rVV10": 2.15, "PBEsol": 1.82, "LDA": 1.76, "HSE06": 3.27, "dielectric-dependent hybrid": 3.53}], "agreement": {"margin": 0.02, "all methods": {"on_each_member's_sign": {"agree": 3, "disagree": 0}, "on_each_pair's_order": {"agree": 3, "disagree": 0}}, "PBEsol against r²SCAN+rVV10": {"on_each_member's_sign": {"agree": 3, "disagree": 0}, "on_each_pair's_order": {"agree": 3, "disagree": 0}, "mean_difference": -0.37, "mean_absolute_difference_as_percent_of_the_mean_size": 15.7, "mean_absolute_difference_in_changes_between_members_as_percent_of_their_mean_size": 19.4}, "LDA against r²SCAN+rVV10": {"on_each_member's_sign": {"agree": 3, "disagree": 0}, "on_each_pair's_order": {"agree": 3, "disagree": 0}, "mean_difference": -0.403, "mean_absolute_difference_as_percent_of_the_mean_size": 17.2, "mean_absolute_difference_in_changes_between_members_as_percent_of_their_mean_size": 8.3}, "HSE06 against r²SCAN+rVV10": {"on_each_member's_sign": {"agree": 3, "disagree": 0}, "on_each_pair's_order": {"agree": 3, "disagree": 0}, "mean_difference": 1.14, "mean_absolute_difference_as_percent_of_the_mean_size": 48.4, "mean_absolute_difference_in_changes_between_members_as_percent_of_their_mean_size": 8.3}, "dielectric-dependent hybrid against r²SCAN+rVV10": {"on_each_member's_sign": {"agree": 3, "disagree": 0}, "on_each_pair's_order": {"agree": 3, "disagree": 0}, "mean_difference": 1.35, "mean_absolute_difference_as_percent_of_the_mean_size": 57.4, "mean_absolute_difference_in_changes_between_members_as_percent_of_their_mean_size": 19.4}}}]}